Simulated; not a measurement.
{"formula": "Ra2In2O5", "space_group": "Ima2", "property": "point defect", "of": {"defect": "Ra vacancy"}, "method": {"name": "HSE06 supercell at one k-point, with the atoms held where r²SCAN left them after a search in PBEsol, and corrected for its size", "program": "VASP 6.6.1, with our DFT code for the band gap and the permittivities, and pydefect 0.10.1 for the correction", "known_error": "This sort of defect wasn't checked systematically, but donors' levels deeper than 0.1 eV were 0.3 eV from measured ones on average, and anion vacancies' 0.5 eV; it binds localised holes less deeply than our study in r²SCAN, by up to 2 eV in the widest gaps."}, "notes": ["Charges from +2 to −2 were calculated, in a supercell of 72 atoms whose images lie 9.5 Å apart. There, at one mean-value k-point, away from Γ, VASP relaxed 56 defect structures with PBEsol, and then, with r²SCAN, the best at each charge that the defect held. A relaxation stops, often at its first step in the second functional, once it is predicted to gain under 4 meV more in the first or 8 meV in the second, and that gain is counted. One that runs out of steps may have up to 50 meV left. The size correction (after Kumagai and Oba) uses a static permittivity of 13.5 to 16.4 by axis.", "VASP then ran HSE06 on four of the defect's structures and on the perfect cell, with the atoms held. Those are the states that were stable in r²SCAN or might become so, and the hybrid hasn't tested any other charge. The valence-band top is the perfect cell's highest level, moved by r²SCAN's step from its k-point to the true top, and the gap of 1.9 eV is HSE06's by our DFT code. These values leave out spin–orbit coupling, which hardly changes the ground state's gap.", "Only the nearest neighbours are listed, so longer bonds may be left out.", "The remaining notes are on the crystal's structure and ground state.", "Nearly all the compounds of Ra from which the hull is built are copies of like elements' compounds, so a missing competing phase is likelier than usual.", "The gap of an oxide of Zn, Cd, In or tetravalent Sn in r²SCAN is often half the real one."], "caution": "Some of these results are doubtful; see the notes after them.", "structure": {"cell": {"a": 16.945, "b": 6.203, "c": 6.092}, "sites": [["Ra", "8c", 0.1112, 0.0101, 0], ["In", "4a", 0, 0, 0.4961], ["In", "4b", 0.25, 0.5599, 0.0163], ["O", "4b", 0.25, 0.6521, 0.3433], ["O", "8c", 0.0064, 0.7459, 0.2497], ["O", "8c", 0.1366, 0.0491, 0.4784]], "relaxed_in": "r²SCAN", "starting_structure": "a guess, made by putting other elements into another crystal's structure, with its cell estimated from like compounds, by learned potentials and a fit to DFT's volumes"}, "values": {"host_band_gap_eV": 1.89, "stable_charges": null, "transition_levels": [{"charges": "+1/-2", "above_valence_band_eV": null, "below_conduction_band_eV": null}]}, "ground_state": {"method": "r²SCAN", "program": "our DFT code", "energy_above_hull_meV_per_atom": 10, "magnetic_order": "none"}, "notes_on_the_results": {"notes": ["As the Fermi level rises through the gap, the defect's charge seems to go from +1 to −2. (+1/−2) isn't settled: at a charge of −1, the study in r²SCAN, with self-interaction taken out, traps its hole, and the hybrid binds it less than that study does, and by under 0.6 eV if at all, on a structure from that study. Whatever that state's energy, the charges 0 and −2 cross 0.45 eV above the valence-band top and 1.44 eV below the conduction-band bottom. The charge of +1 may not be stable at all, since the state at a charge of −1 may lie lower.", "Counting from the valence-band top, the study from r²SCAN's energies, in the same gap, has (+1/−1) unsettled at 0.18 eV; (−1/−2) at 0.69 eV. That study's energy at a charge of −1 isn't plain r²SCAN's, whose self-interaction tends to spread a carrier. The trapped hole's energy is taken from its orbital, as calculated in the same structure without that carrier. Not all of that study's levels are settled.", "At a charge of −2, its 8 nearest O (at first 2.73 to 3.22 Å away) move by up to 0.3 Å outwards. At a charge of +1, with one unpaired electron and 87% of the atoms' spin on two O, one O atom nearby moves 2.6 Å, and then has 1 O at 1.38 Å.", "At a charge of +1, HSE06 leaves a force of 2.1 eV/Å, net of any in the perfect cell, on an atom, so that state might gain up to some tenths of an eV by relaxing. With self-interaction taken out, the study in r²SCAN traps a hole 0.69 eV from the valence-band top, at a charge of −1. Methods can differ by half an eV or more on such a carrier, even on one structure.", "At a charge of +2 at least one starting structure didn't settle, or rearranged the whole cell, and is left out. At a charge of 0 or above, the vacancy's holes can bond the anions around it in many ways. So further starting structures brought those anions together, or moved one towards the empty site. The most promising new structures, if any, were also relaxed in r²SCAN, and count where it finds them clearly lower. A still lower one isn't ruled out.", "These further numbers aren't settled. A state at a charge of −1 isn't counted, since a carrier is bound less than in r²SCAN with its self-interaction taken out. If it is counted, then by HSE06's own states, at +1, 0, −1 and −2, the metastable (−1/−2) lies 0.30 eV above the valence-band top.", "The study in r²SCAN has these doubts, which the hybrid hasn't tested. With the Fermi level at the valence-band top, In on Ra's site and a distant vacancy of In together cost 1.9 eV less, so there this vacancy may turn into such a pair."]}, "run_times": {"this_property": ["Our DFT code, r²SCAN single point (18 atoms, 32 k-points): 44 s on 4 vCPUs (Intel Xeon).", "Our DFT code, HSE06 single point with band energies (18 atoms, 32 k-points, bands at 1 k-point): 2.8 min on 32 vCPUs (Intel Xeon).", "Our DFT code, r²SCAN single point with band energies (18 atoms, 64 k-points, bands at 4 k-points): 84 s on 4 vCPUs (Intel Xeon).", "Our DFT code, r²SCAN DFPT Γ-point phonons, permittivity and Born charges with their ground state (18 atoms, 75 k-points, 192-point k-mesh for the field's response in a reduced basis): 44 min on 16 vCPUs (Intel Xeon).", "pydefect, finite-size charge corrections, 52 runs: 2 to 7 s each on 4 vCPUs, summing to 2.4 min.", "Its runs, timed or not, include those on the perfect crystal, and the semilocal search for the defect's structures."]}}